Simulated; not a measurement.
{"formula": "C6H18Cl4N2Pd", "space_group": "P-1", "property": "relaxed structure and formation energy", "method": {"name": "r²SCAN+rVV10", "program": "dft", "known_error": "On molecular and organic crystals with hydrogen in our tests, none with a Hubbard U, it put 14 formation energies 0.1 eV per atom below their measured enthalpies, and made volumes 5% too small, on average. Its competing phases and elements may have used any of our builds. Put on one zero, their energies agreed within 0.13 meV per atom in nine of ten, but about one magnetic run in fifty ended in another state."}, "notes": ["The hull is built from a list of measured and predicted phases of these elements, in the same method. Most of those were relaxed by a learned potential and then loosely by DFT, which in a few left the potential's cell as it was.", "In our tests the cohesive energies of 22 transition metals missed by 0.4 eV per atom on average, and a compound carries its elements' errors in proportion.", "The formation energy leaves out zero-point energy, which matters with so much hydrogen, and in our tests those of compounds rich in N–H bonds lay 0.06 to 0.19 eV per atom below their measured enthalpies.", "The cohesive energy is relative to free atoms, and not to free molecules.", "An organic compound can lie far above the hull and still keep, since its bonds change only over high barriers.", "The groups are judged by their atoms' distances, and leave out bonds to metals.", "A label such as N1 counts that element's sites, in the structure's order.", "The formation energy is relative to N₂ molecules, H₂ molecules, fcc Pd (ferromagnetic in r²SCAN+rVV10, unlike the real metal; the moments lower that metal by about 10 meV per Pd atom), graphite and Cl₂ molecules.", "Our list of phases has no other structure of this formula, so none was compared."], "caution": "Some of these results are doubtful; see the notes after them.", "values": {"formation_energy_eV_per_atom": -0.404, "energy_above_hull_meV_per_atom": 46, "cohesive_energy_eV_per_atom": 3.87, "band_gap_eV": 1.6, "gap_is_direct": false, "least_direct_gap_eV": 1.62, "density_g_per_cm3": 1.98, "volume_Å3_per_atom": 9.93, "magnetic_order": "none", "covalent_groups_of_non_metals_per_formula_unit": {"C6H18N2": 1}, "dimensions_of_bonding": 0, "is_polar": false, "nearest_neighbours_Å": {"N–H": 1.03, "H–C": 1.09, "H–Cl": 2.22, "Pd–Cl": 2.33}, "neighbours": {"N1 and N2": "3 H at 1.03 Å and 1 C at 1.49 to 1.50 Å", "H1 and H14": "1 N at 1.03 Å, facing 1 Cl at 2.22 Å (N–H···Cl 161 to 168°)", "H2, H13 and H15": "1 N at 1.03 Å, facing 1 Cl at 2.28 to 2.41 Å (N–H···Cl 137 to 154°)", "H3, H4, H5, H7, H8, H9, H10, H11, H12, H16, H17 and H18": "1 C at 1.09 to 1.10 Å", "H6": "1 N at 1.03 Å, facing 1 Cl at 2.52 Å (N–H···Cl 150°)", "Pd1 and Pd2": "6 Cl (4 at 2.33 to 2.34 and 2 at 3.05 to 3.11 Å) [PdCl₄ square]", "C1 and C5": "2 H at 1.09 Å (109° apart), 1 N at 1.49 to 1.50 Å and 1 C at 1.51 to 1.52 Å (N–C–C 110 to 111°)", "C2, C3, C4 and C6": "2 H at 1.09 to 1.10 Å (106° apart) and 2 C at 1.51 to 1.53 Å (C–C–C 111 to 114°)", "Cl1": "1 H at 2.28 Å (bonded to another atom) and 1 Pd at 2.33 Å", "Cl2 and Cl3": "1 H at 2.22 Å (bonded to another atom) and 2 Pd (1 at 2.33 and 1 at 3.05 to 3.11 Å) (Pd–Cl–Pd 161 to 163°)", "Cl4": "1 Pd at 2.34 Å"}, "lowest_mixture_of_other_formulas": [{"formula": "(NH4)2PdCl4", "space_group": "P422", "share_of_atoms": 0.484, "formation_energy_eV_per_atom": -0.715, "structure_is_from": "our own calculations"}, {"formula": "CH4", "space_group": "I-43m", "share_of_atoms": 0.403, "formation_energy_eV_per_atom": -0.258, "structure_is_from": "the Materials Project"}, {"formula": "C", "share_of_atoms": 0.113}], "energy_above_that_mixture_meV_per_atom": 46}, "measured": ["Measured at 298 K: a = 7.228 Å, b = 8.128 Å, c = 11.721 Å, α = 70.89°, β = 87.54° and γ = 89.10° (Zierkiewicz et al., Chemical Communications, 2021; COD 1559914). The relaxed volume is 5.2% smaller. In the measured cell, the relaxed fractional coordinates put every atom but H within 0.14 Å of its measured place, and every H within 0.33 Å. A measured place of H is often rough, above all where it was found with X-rays, which hardly see H and put it too near the atom that it is bonded to.", "Measured: volume 10.49 Å³/atom (298 K, diffraction)."], "structure": {"cell": {"a": 7.028, "b": 8.045, "c": 11.647, "alpha": 69.62, "beta": 86.24, "gamma": 89.11}, "sites": [["N", "2i", 0.0161, 0.5512, 0.8102], ["N", "2i", 0.4818, 0.8682, 0.1676], ["H", "2i", 0.0619, 0.415, 0.1229], ["H", "2i", 0.0424, 0.5627, 0.1943], ["H", "2i", 0.1026, 0.8072, 0.7038], ["H", "2i", 0.1191, 0.557, 0.3784], ["H", "2i", 0.1301, 0.2513, 0.3196], ["H", "2i", 0.1527, 0.5211, 0.8371], ["H", "2i", 0.1381, 0.7691, 0.5081], ["H", "2i", 0.1587, 0.3658, 0.505], ["H", "2i", 0.2252, 0.5721, 0.6115], ["H", "2i", 0.3074, 0.0694, 0.5321], ["H", "2i", 0.3287, 0.2143, 0.694], ["H", "2i", 0.313, 0.9847, 0.3454], ["H", "2i", 0.3392, 0.8953, 0.156], ["H", "2i", 0.4378, 0.0207, 0.8829], ["H", "2i", 0.4844, 0.2332, 0.8645], ["H", "2i", 0.4372, 0.6962, 0.3488], ["H", "2i", 0.4694, 0.9094, 0.7183], ["H", "2i", 0.4908, 0.7987, 0.5352], ["Pd", "1a", 0, 0, 0], ["Pd", "1e", 0.5, 0.5, 0], ["C", "2i", 0.017, 0.7035, 0.6913], ["C", "2i", 0.0472, 0.4556, 0.4576], ["C", "2i", 0.0949, 0.6489, 0.585], ["C", "2i", 0.4641, 0.069, 0.5271], ["C", "2i", 0.4801, 0.1835, 0.7005], ["C", "2i", 0.4679, 0.9664, 0.3454], ["Cl", "2i", 0.0213, 0.8529, 0.2104], ["Cl", "2i", 0.2208, 0.8055, 0.9596], ["Cl", "2i", 0.2699, 0.2807, 0.0335], ["Cl", "2i", 0.4922, 0.4514, 0.2101]], "relaxed_in": "r²SCAN+rVV10", "before_relaxation": {"source": "a measured one from the Crystallography Open Database", "space_group": "P-1", "cell": {"a": 7.228, "b": 8.128, "c": 11.721, "alpha": 70.89, "beta": 87.54, "gamma": 89.1}, "sites": [["N", "2i", 0.0039, 0.5498, 0.8132], ["N", "2i", 0.485, 0.8734, 0.1664], ["H", "2i", 0.0435, 0.4119, 0.1288], ["H", "2i", 0.0671, 0.535, 0.1933], ["H", "2i", 0.0897, 0.7868, 0.7044], ["H", "2i", 0.1012, 0.553, 0.3883], ["H", "2i", 0.1114, 0.2578, 0.3214], ["H", "2i", 0.1177, 0.5092, 0.8314], ["H", "2i", 0.1306, 0.7389, 0.5275], ["H", "2i", 0.1429, 0.382, 0.4944], ["H", "2i", 0.196, 0.5633, 0.6202], ["H", "2i", 0.329, 0.0647, 0.5305], ["H", "2i", 0.3339, 0.1852, 0.6986], ["H", "2i", 0.3337, 0.9699, 0.348], ["H", "2i", 0.3627, 0.8841, 0.1609], ["H", "2i", 0.4613, 0.0262, 0.8763], ["H", "2i", 0.4752, 0.2099, 0.8625], ["H", "2i", 0.4759, 0.7181, 0.3416], ["H", "2i", 0.4873, 0.9213, 0.707], ["H", "2i", 0.4974, 0.818, 0.5241], ["Pd", "1a", 0, 0, 0], ["Pd", "1e", 0.5, 0.5, 0], ["C", "2i", 0.0121, 0.6949, 0.6968], ["C", "2i", 0.045, 0.4607, 0.4552], ["C", "2i", 0.0888, 0.6368, 0.593], ["C", "2i", 0.4633, 0.0671, 0.5272], ["C", "2i", 0.467, 0.1718, 0.705], ["C", "2i", 0.4679, 0.9664, 0.3455], ["Cl", "2i", 0.0316, 0.8582, 0.2044], ["Cl", "2i", 0.215, 0.8147, 0.9562], ["Cl", "2i", 0.2776, 0.2887, 0.0276], ["Cl", "2i", 0.4917, 0.4564, 0.2055]]}}, "notes_on_the_results": {"notes": ["DFT reaches this structure both by itself and after a learned potential has taken the relaxation's first steps. No distortion of lower symmetry was looked for, except any that an order of spins or orbitals brings, so the crystal may be unstable against one.", "Its volume ends 5% smaller than in the measured structure from which it began. The calculation leaves out thermal and zero-point expansion.", "Through its 6 Cl, each Pd shares corners with 4 Pd (Pd–Cl–Pd 161 to 163°). That count leaves out N and C.", "The strongest bonds, judged by their lengths, form separate C₆H₁₈N₂ and PdCl₄ groups, and the shortest contact between those is H–Cl at 2.22 Å. Between atoms other than H it is Pd–Cl at 3.05 Å.", "The relaxed crystal is itself among the listed phases, and the Materials Project or the COD lists a sample in its space group.", "No moments survive from a start with parallel spins.", "The band gap is indirect, from a point near k = (0.2, −0.2, 0.3) to the zone-boundary point k = (0.5, 0, 0). The least direct gap lies at a point near k = (−0.27, 0.2, 0.2). Here k is in the reciprocal axes of the conventional cell.", "In our tests on crystals of molecules, so narrow a gap in r²SCAN+rVV10 was typically 25 to 40% narrower than HSE06's."]}, "run_times": {"relaxation_and_ground_state": ["The learned potential PET-MAD, first guess at the structure, which DFT may not use (62 atoms): 47 s on 4 vCPUs (AMD EPYC).", "r²SCAN+rVV10 single point, 2 runs (62 atoms, 18 k-points, spin-polarised): 18 to 20 s each on 16 vCPUs (AMD EPYC).", "r²SCAN+rVV10 relaxation, 4 runs (62 atoms): from 16 s (18 k-points, 5 steps) to 33 s (18 k-points, 10 steps) on 16 vCPUs (AMD EPYC), summing to 95 s.", "r²SCAN+rVV10 single point with band energies, 3 runs (62 atoms, 18 k-points): from 10 s (bands at 15 k-points) to 78 s (bands at 94 k-points) on 16 vCPUs, summing to 1.9 min.", "Together these used 68 vCPU-minutes."]}}